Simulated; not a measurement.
{"formula": "GdCuGe", "space_group": "P6_3/mmc", "property": "plasma frequency and Fermi velocity", "method": {"name": "r²SCAN", "program": "The DFT code and BoltzTraP2 26.3.1", "known_error": "In our tests on 28 metals, its plasma frequencies missed the measured ones by 13% in the median and were mostly too high, most of all in the magnets Fe and FeSn, at 1.7 and 2.6 times the measured."}, "notes": ["BoltzTraP2 interpolated the bands from 8775 irreducible k-points. The sums over the Fermi surface are at 300 K, without spin–orbit coupling. The plasma frequency is Drude's, unscreened. All electrons are taken to have one mean free path λ, which isn't calculated. Correlations that make electrons heavier are left out.", "These are the figures of the magnetic order that is given, and can change much with that order.", "The remaining notes are on the crystal's structure and ground state.", "r²SCAN can choose the wrong magnetic order in a metal."], "caution": "The crystal's structure or ground state is in some doubt; see the notes after the results.", "values": {"plasma_frequency_eV": 2.4, "rms_fermi_velocity_1e5_m_per_s": 4.53, "resistivity_times_mean_free_path_1e-16_ohm_m2": 44.5, "lowest_plasma_frequency_eV": 1.11, "highest_plasma_frequency_eV": 2.84, "resistivity_times_mean_free_path_along_best_axis_1e-16_ohm_m2": 32.1, "resistivity_times_mean_free_path_along_worst_axis_1e-16_ohm_m2": 195}, "structure": {"cell": {"a": 4.205, "c": 7.67}, "sites": [["Gd", "2a", 0, 0, 0], ["Cu", "2c", "1/3", "2/3", 0.25], ["Ge", "2d", "1/3", "2/3", 0.75]], "relaxed_in": "r²SCAN", "starting_structure": "a calculated one from the Open Quantum Materials Database"}, "ground_state": {"method": "r²SCAN", "program": "dft", "energy_above_hull_meV_per_atom": 0, "magnetic_order": "antiferromagnetic", "kind_of_order_is_decided_in_this_method": false}, "notes_on_the_results": {"notes": ["The plasma frequency is 2.84 eV in the ab plane and 1.11 along c, with a root mean square of 2.40. On their own k-mesh, these sums have 0.21 states per eV and atom at the Fermi level.", "The resistivity times λ is 32.1 × 10⁻¹⁶ Ω m² in the ab plane and 195 along c, with a harmonic mean of 44.5.", "The remaining notes are on the crystal's structure and ground state.", "The magnetic order is undecided, since the lowest states are too close to rank with confidence."]}, "run_times": {"this_property": ["r²SCAN single point with band energies, 44 runs (12 atoms, 576 k-points, spin-polarised): from 37 s (bands at 32 k-points) to 2.2 min (bands at 320 k-points) on 16 vCPUs (AMD EPYC), summing to 67 min.", "BoltzTraP2, band interpolation and Boltzmann transport, 6 runs (12 atoms, 22 bands): from 5 s (32 irreducible k-points) to 2.2 min (3,069 irreducible k-points) on 4 vCPUs (AMD EPYC), summing to 3.2 min.", "BoltzTraP2, band interpolation and Boltzmann transport (12 atoms, 22 bands, 8,775 irreducible k-points): 7.5 min on 32 vCPUs (Intel Xeon).", "Together these used 22 vCPU-hours."]}}